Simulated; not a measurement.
{"formula": "Cs8AuI4Cl3", "space_group": "R-3m", "property": "Mössbauer parameters", "of": {"nucleus": "197Au"}, "method": {"name": "r²SCAN+rVV10", "program": "dft", "known_error": "Those of linear gold(I) were 11 to 38% too small, and those of square-planar gold(III) up to 1.9 mm/s off, most of all where the measured one is near zero."}, "notes": ["Spin–orbit coupling is left out, which can move the gradients at and beside Au and I. In our tests it moved some heavy elements' by next to nothing, and Bi's in Bi₂Se₃ by over half.", "The line was fitted to shifts from −1.47 to +2.45 mm/s, so one outside that range may be further off.", "The remaining notes are on the crystal's structure and ground state.", "In our tests on compounds of Rh, Ir, Pd, Pt or Au with oxygen or a halogen, the gap in r²SCAN+rVV10 was typically 30 to 50% narrower than HSE06's, which may itself be too wide.", "With spin–orbit coupling a gap in r²SCAN+rVV10 is usually too narrow, so it needn't be nearer the real one than the gap without."], "values": {"sites": {"Au": {"isomer_shift_mm_per_s": null, "quadrupole_splitting_mm_per_s": -0.22, "Vzz_1e21_V_per_m2": -2.06, "asymmetry": 0, "Vzz_axis": "along c"}}}, "structure": {"cell": {"a": 10.341, "c": 25.322}, "sites": [["Cs", "6c", 0, 0, 0.2601], ["Cs", "18h", 0.1642, 0.8358, 0.5925], ["Au", "3a", 0, 0, 0], ["I", "3b", 0, 0, 0.5], ["I", "9d", 0.5, 0, 0.5], ["Cl", "9e", 0.5, 0, 0]], "relaxed_in": "r²SCAN+rVV10", "starting_structure": "a calculated one from the Alexandria database"}, "ground_state": {"method": "r²SCAN+rVV10", "program": "dft", "energy_above_hull_meV_per_atom": 58, "magnetic_order": "none"}, "notes_on_the_results": {"notes": ["The parameters are for atoms at rest. Velocities are for the γ ray of 77.3 keV. The splitting has the sign of eQVzz, for the ground level's tabulated quadrupole moment Q of +547 mb (Stone, IAEA, INDC(NDS)-0833, 2021).", "At Au the isomer shift comes out as +8.92 mm/s.", "By Löwdin's projections in the DFT code, Au's d orbitals hold 9.83 electrons, and dxy + dx²−y² − (dxz + dyz)/2 − dz² is −0.01, with z along the axis of Vzz. These counts move charge from anions to cations, so they compare only between sites with like neighbours, and to about 0.03 electron. A positive imbalance makes Vzz more positive, but uneven p orbitals, which aren't counted, often outweigh it.", "The isomer shift is against a source in Pt, from the density at the nucleus by a straight line that is fitted to the measured shifts of 12 sites. It misses those by nearly a fifth of their range, so the shift isn't given as a value."]}, "run_times": {"this_property": ["r²SCAN+rVV10 single point with electric field gradients (16 atoms, 4×4×4 k-mesh): 62 s on 4 vCPUs (Intel Xeon).", "r²SCAN+rVV10 single point (16 atoms, 4×4×4 k-mesh): 19 s on 16 vCPUs (Intel Xeon).", "Together these used 9.2 vCPU-minutes."]}}